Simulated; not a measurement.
{"formula": "MgF2", "space_group": "I4_1/amd", "property": "phonon spectrum", "method": {"name": "harmonic phonons by finite displacements in r²SCAN", "program": "The DFT code for the forces and phonopy 4.13 for the interpolation, with our own scripts for the force constants and sums", "known_error": "In our tests of r²SCAN on insulators without moments, the highest optical frequency at Γ, without any longitudinal shift, was typically 1.3% from the measured one (91 crystals) and the entropy at 298 K 1.2% (62), with nine in ten within about 6 and 4%, but one soft polar mode was 30% too low."}, "notes": ["The force constants are from frozen waves at 10 distinct wavevectors, on a superlattice that is at least 10 Å across.", "The LO–TO splitting is from Born charges and ε∞ found by perturbation theory with r²SCAN.", "The optical frequencies at Γ are without the shift of the longitudinal modes.", "The sums over the modes are given whether or not the crystal survives to each temperature, and leave out anharmonicity and thermal expansion.", "An instability between the calculated wavevectors could be missed, as could a weak one to a uniform strain.", "The Debye temperature is that of a Debye spectrum with the same mean frequency, and can lie far from the usual one, which rests on the sound waves.", "The dispersion's lines are in the reciprocal axes of the conventional cell, and run from Γ up to the wave that doubles the primitive cell. A point with * is interpolated, which is least sure for the lowest branches, and can make a real mode imaginary. At ζ = 0 the longitudinal modes have their shift for that direction.", "Wavevectors q are in the reciprocal axes of the conventional cell.", "The remaining notes are on the crystal's structure and ground state.", "The gap of a halide in r²SCAN is typically 25 to 35% too narrow, by our tests."], "values": {"has_imaginary_modes": false, "highest_frequency_cm-1": 632, "optical_frequencies_at_gamma_cm-1": [152, 152, 254, 254, 261, 261, 318, 333, 377, 385, 424, 473, 473, 531, 531], "highest_longitudinal_frequency_at_gamma_cm-1": 632, "frequencies_at_zone_boundary_cm-1": {"q = (0, 0, 1)": [67, 67, 165, 165, 181, 181, 192, 192, 303, 303, 364, 364, 471, 471, 515, 515, 533, 533], "q = (1/2, 1/2, 0)": [95, 95, 220, 220, 245, 245, 298, 298, 329, 329, 394, 394, 440, 440, 459, 459, 519, 519], "q = (1/2, 0, 1/2)": [113, 133, 172, 185, 199, 202, 259, 266, 303, 333, 365, 366, 444, 460, 471, 513, 524, 531]}, "dispersion_cm-1": {"(ζ, 0, 0)": {"ζ = 0": [0, 0, 0, 152, 152, 254, 261, 261, 290, 318, 333, 377, 385, 424, 473, 531, 531, 632], "ζ = 1/4*": [63, 73, 157, 163, 171, 241, 257, 282, 290, 342, 343, 367, 388, 436, 474, 509, 531, 605], "ζ = 1/2": [112, 141, 173, 178, 188, 200, 266, 282, 295, 339, 351, 370, 433, 471, 490, 500, 519, 531], "ζ = 3/4*": [102, 147, 147, 171, 175, 177, 245, 251, 294, 323, 354, 375, 434, 443, 471, 531, 546, 551], "ζ = 1": [67, 67, 165, 165, 181, 181, 192, 192, 303, 303, 364, 364, 471, 471, 515, 515, 533, 533]}, "(ζ, ζ, 0)": {"ζ = 0": [0, 0, 0, 152, 152, 254, 261, 261, 290, 318, 333, 377, 385, 424, 473, 531, 531, 632], "ζ = 1/8*": [47, 77, 105, 149, 172, 251, 271, 283, 286, 320, 340, 368, 380, 428, 474, 521, 531, 622], "ζ = 1/4": [102, 128, 130, 192, 213, 249, 277, 282, 330, 334, 345, 356, 387, 437, 471, 493, 524, 594], "ζ = 3/8*": [103, 121, 161, 237, 242, 267, 283, 292, 292, 358, 375, 382, 411, 447, 464, 466, 513, 553], "ζ = 1/2": [95, 95, 220, 220, 245, 245, 298, 298, 329, 329, 394, 394, 440, 440, 459, 459, 519, 519]}, "(0, 0, ζ)": {"ζ = 0": [0, 0, 0, 152, 152, 254, 254, 261, 261, 318, 333, 385, 424, 473, 473, 531, 531, 582], "ζ = 1/4*": [24, 24, 50, 153, 153, 236, 236, 276, 276, 303, 335, 388, 432, 473, 473, 532, 532, 577], "ζ = 1/2": [45, 45, 99, 155, 155, 214, 214, 272, 291, 291, 342, 385, 456, 472, 472, 532, 532, 564], "ζ = 3/4*": [61, 61, 147, 160, 160, 193, 193, 234, 300, 300, 352, 376, 471, 471, 485, 532, 532, 542], "ζ = 1": [67, 67, 165, 165, 181, 181, 192, 192, 303, 303, 364, 364, 471, 471, 515, 515, 533, 533]}}, "density_of_states": {"bin_width_cm-1": 40, "percent_of_modes": [0, 1, 5, 9, 8, 8, 8, 11, 10, 7, 7, 11, 4, 8, 2, 1]}, "mean_frequency_cm-1": 324, "mean_frequency_by_element_cm-1": {"Mg": 354, "F": 309}, "debye_temperature_of_the_mean_frequency_K": 621, "widest_gap_cm-1": 0, "zero_point_energy_meV_per_atom": 60.2, "vibrational_free_energy_meV_per_atom": {"50 K": 60, "100 K": 59, "200 K": 51, "298 K": 34, "600 K": -53, "1000 K": -225}, "vibrational_entropy_J_per_K_mol_atoms": {"50 K": 0.8, "100 K": 4.0, "200 K": 12.1, "298 K": 19.4, "600 K": 34.9, "1000 K": 47.1}, "isochoric_heat_capacity_J_per_K_mol_atoms": {"50 K": 2.2, "100 K": 7.6, "200 K": 16.1, "298 K": 20.0, "600 K": 23.5, "1000 K": 24.4}, "isochoric_specific_heat_at_298_K_J_per_g_K": 0.965, "mean_on_site_force_constant_N_per_m": {"Mg": 204, "F": 129}, "rms_displacement_along_one_axis_at_298_K_Å": {"Mg": 0.082, "F": 0.101}, "rms_displacement_along_one_axis_at_0_K_Å": {"Mg": 0.05, "F": 0.061}, "rms_displacement_by_axis_at_298_K_Å": {"Mg": {"c": 0.084, "perpendicular to c": 0.081}, "F": {"c": 0.094, "perpendicular to c": 0.105}}}, "measured": ["Measured on MgF2 (tetragonal, P42/mnm): Debye temperature 535 K (single crystal).", "Measured on MgF2 (P42/mnm): Debye temperature 626 K (single crystal, 173 K, from elastic constants).", "Measured on MgF2 (sellaite, P42/mnm): heat capacity 61.59 J/(mol K) (298 K).", "Measured on MgF2 (P42/mnm): heat capacity 61.6 J/(mol K), or 20.5 J/(K·mol of atoms) (298 K).", "Measured on MgF2 (P42/mnm): heat capacity 61.6 J/(mol K) (298 K).", "Measured on MgF2 (P42/mnm): highest zone-centre phonon 515 cm⁻¹ (polarized Raman scattering at room temperature).", "Measured on MgF2 (rutile, P42/mnm): highest zone-centre phonon 511.2 cm⁻¹ (single crystal, 300 K, Raman spectroscopy).", "Measured on MgF2 (rutile, P42/mnm): standard entropy 57.2 J/(mol K) (298 K).", "Measured on MgF2 (P42/mnm): standard entropy 57.26 J/(mol K) (298 K)."], "structure": {"origin_choice": 2, "cell": {"a": 3.879, "c": 9.546}, "sites": [["Mg", "4a", 0, 0.75, 0.125], ["F", "8e", 0, 0.25, 0.0861]], "relaxed_in": "r²SCAN", "starting_structure": "a calculated one from the Alexandria database"}, "ground_state": {"method": "r²SCAN", "program": "dft", "energy_above_hull_meV_per_atom": 41, "magnetic_order": "none"}, "notes_on_the_results": {"notes": ["The zone's boundary is listed only where a wave doubles the cell. The softest mode there has 56% of its kinetic energy on F and 44% on Mg, and moves the atoms mostly perpendicular to c. Mg moves furthest.", "The spectrum has no gap wider than 6 cm⁻¹.", "The remaining notes are on the crystal's structure and ground state.", "The crystal lies 41 meV per atom above another structure of this formula, one from the Materials Project in space group P4_2/mnm."]}, "run_times": {"this_property": ["r²SCAN single point, 17 runs: from 6 s (6 atoms, 256 k-points) to 18 s (12 atoms, 128 k-points) on 4 vCPUs (AMD EPYC), summing to 3.7 min.", "r²SCAN single point, 19 runs (24 atoms, 64 k-points): 6 to 13 s each on 16 vCPUs (AMD EPYC), summing to 3.0 min.", "r²SCAN DFPT permittivity and Born charges with their ground state (6 atoms, 147 k-points, further k-points of its own for the field's response): 9 s on 4 vCPUs (AMD EPYC).", "phonopy, phonon spectrum and thermal properties from given force constants (6 atoms): 3 s on 4 vCPUs (AMD EPYC).", "phonopy, phonon density of states from given force constants (6 atoms): 3 s on 4 vCPUs (AMD EPYC).", "phonopy, phonon dispersion from given force constants (6 atoms): 2 s on 4 vCPUs (AMD EPYC).", "Together these used 63 vCPU-minutes."]}}